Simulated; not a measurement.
{"material": "amorphous Hf₆₂Y₃₈ oxide", "family": "amorphous high-κ oxides", "design": {"base": "Hf", "second": "Y", "second_percent": 38, "third": null, "third_percent": 0, "fourth": null, "fourth_percent": 0, "nitrogen": 0}, "nominal_atomic_percent": {"Hf": 22.06, "O": 64.41, "Y": 13.52}, "method": "One cell of this glass, which learned potentials quenched from the melt and DFT then relaxed. One cell's values scatter about the glass's. Springs kept the hot anions from pairing. So fast a quench leaves more disorder than a real glass has, and the composition may really crystallise or unmix. VASP then calculated the cells in r²SCAN+rVV10 at one k-point, without spin. A cell counts as relaxed if no force is over 0.15 eV/Å. A learned potential proposes how the ions follow a strain or a field, and directions in which it slides are pinned. That can leave one cell's modulus a fifth too high. The moduli are Voigt's averages, an upper bound. Neighbours are counted within 1.32 times the cation's usual distance to its three nearest anions, and their means are over the cations. The mean bond length averages each kind of bond's median. The formation energy is from the elements' crystals and molecules, whose runs had their own cutoff and k-meshes, with no correction. The electrons' responses are plain r²SCAN's. The spectrum is of independent electrons on a finer mesh, with the empty bands raised by HSE06's shift. Tauc's line is fitted where α is 30,000 to 200,000 per cm, and no gap is given where it ends well below the cells' lowest transitions. The index is at 633 nm, from ε∞ in a finite field, with that spectrum's dispersion.", "check_against_measurements": {"summary": "Against measurements on dense films and bulk glasses of oxides and oxynitrides, this method's mean error, and its root-mean-square error in a change, were: density 1% low and 5% (45 cases); Young's modulus 18% low and 21% (29 cases); index 1% high and 3% (34 cases); dielectric constant κ 3% low and 37% (76 cases); Tauc gap 13% low and 23% (31 cases, and 1 with no value). Over amorphous materials of all sorts, they were 1% high and 2% for 50 bond lengths, and 1% high and 13% for 53 coordination numbers. No formation energy or thermal conductivity was compared.", "properties": {"density": {"bar": "met", "least_change_taken_as_resolved": "12%"}, "Young's modulus": {"bar": "missed, with an error in a change of 21% (23% among films), against a bar of 11% and 64% for predicting no change", "least_change_taken_as_resolved": "26%"}, "refractive index": {"bar": "missed, with an error in a change of 4.1% among films, against a bar of 3.5% and 19% for predicting no change", "least_change_taken_as_resolved": "7%"}, "dielectric constant κ": {"bar": "missed, with an error in a change of 37% (45% among films), against a bar of 15% and 90% for predicting no change", "least_change_taken_as_resolved": "57%"}, "Tauc gap": {"bar": "missed, with an error in a change of 23%, against a bar of 9% and 39% for predicting no change", "least_change_taken_as_resolved": "26%"}, "mean bond length": {"bar": "missed, with an error in a change of 2.7% among films, against a bar of 2% and 22% for predicting no change", "least_change_taken_as_resolved": "4%"}, "mean coordination number": {"bar": "missed, with an error in a change of 13% (15% among films), against a bar of 10% and 69% for predicting no change", "least_change_taken_as_resolved": "17%"}}}, "atoms_in_the_cell": {"Hf": 22, "O": 65, "Y": 14}, "density_g_per_cm3": 7.735, "youngs_modulus_gpa": 125.04, "mean_coordination": 6.222, "mean_bond_length_angstrom": 2.179, "formation_energy_ev_per_atom": -3.777, "static_dielectric_constant": 18.645, "refractive_index": 2.036, "tauc_gap_ev": 5.542, "bulk_modulus_gpa": 119.182, "shear_modulus_gpa": 47.18, "electronic_dielectric_constant": 4.027, "hse06_gap_between_levels_at_gamma_ev": 5.179, "failures": [], "structure_from_the_learned_potential": {"cubic_cell_side_angstrom": 11.022, "positions_angstrom": {"Hf": [[10.143, 9.897, 3.571], [1.41, 7.49, 8.108], [9.401, 3.062, 6.405], [7.87, 1.862, 2.712], [8.057, 8.631, 8.834], [5.634, 2.738, 7.852], [5.81, 7.874, 5.79], [9.159, 4.099, 0.737], [0.3, 2.698, 9.544], [8.289, 1.039, 9.623], [2.351, 8.545, 5.084], [4.208, 0.194, 6.585], [3.56, 5.066, 9.03], [5.635, 2.118, 0.387], [0.412, 2.464, 3.292], [5.11, 7.904, 2.683], [8.284, 7.078, 2.746], [7.177, 4.606, 4.997], [9.975, 6.099, 9.611], [4.773, 8.527, 9.24], [2.65, 7.204, 0.266], [3.598, 5.504, 5.579]], "O": [[1.491, 10.165, 0.599], [2.352, 10.383, 6.119], [3.734, 9.195, 3.639], [5.531, 9.734, 1.846], [2.9, 5.257, 10.945], [6.772, 7.382, 1.405], [4.031, 10.204, 8.405], [10.917, 6.261, 7.833], [0.047, 2.515, 5.278], [7.986, 2.622, 4.641], [9.427, 2.401, 10.365], [4.846, 6.721, 4.394], [5.174, 3.74, 9.85], [5.251, 4.159, 4.939], [1.005, 4.176, 2.392], [9.782, 7.6, 4.074], [8.776, 9.243, 7.108], [6.255, 7.914, 7.845], [5.351, 6.413, 9.864], [9.101, 7.769, 10.381], [6.396, 1.634, 9.426], [1.175, 7.542, 1.525], [7.306, 5.414, 3.222], [3.899, 1.249, 0.174], [3.757, 2.022, 7.362], [8.171, 5.109, 10.254], [2.287, 1.903, 2.713], [8.578, 6.749, 8.194], [2.396, 5.413, 7.28], [0.961, 9.378, 8.877], [9.299, 4.866, 5.532], [1.016, 1.207, 8.258], [10.694, 3.578, 7.761], [6.507, 9.405, 9.897], [8.903, 1.265, 7.614], [6.115, 1.186, 6.716], [0.722, 7.123, 10.078], [6.821, 8.321, 3.942], [7.46, 0.846, 0.663], [3.737, 8.865, 10.906], [3.129, 7.144, 9.103], [9.571, 5.842, 1.769], [2.179, 3.548, 9.163], [9.277, 9.005, 1.875], [4.553, 3.58, 1.529], [9.063, 10.253, 9.899], [4.104, 0.829, 4.634], [4.877, 4.769, 7.432], [5.798, 9.913, 5.835], [2.076, 6.569, 4.566], [7.176, 6.375, 5.999], [1.176, 1.742, 10.999], [3.771, 7.745, 6.427], [0.676, 8.293, 6.36], [7.385, 3.71, 7.177], [4.106, 6.622, 1.625], [1.007, 9.262, 3.704], [2.658, 3.831, 5.007], [5.862, 1.629, 2.624], [7.972, 0.016, 3.559], [9.646, 2.787, 2.29], [9.972, 10.706, 5.342], [10.821, 4.489, 10.574], [0.019, 0.493, 2.819], [7.259, 3.429, 1.176]], "Y": [[7.903, 11.017, 6.049], [7.406, 9.635, 0.833], [2.45, 0.074, 9.935], [5.676, 10.702, 3.703], [4.156, 2.772, 3.669], [0.519, 6.22, 3.0], [2.485, 3.272, 0.767], [1.769, 3.129, 6.877], [5.768, 5.324, 0.703], [2.203, 10.714, 2.476], [0.299, 10.5, 7.076], [9.586, 7.002, 6.228], [6.784, 5.619, 8.378], [10.849, 8.964, 0.045]]}}, "structure_relaxed_by_dft": {"cubic_cell_side_angstrom": 11.007, "positions_angstrom": {"Hf": [[10.134, 9.872, 3.561], [1.41, 7.45, 8.078], [9.385, 3.059, 6.4], [7.851, 1.869, 2.7], [8.042, 8.61, 8.826], [5.618, 2.749, 7.824], [5.807, 7.87, 5.796], [9.164, 4.079, 0.741], [0.299, 2.685, 9.539], [8.264, 1.036, 9.611], [2.351, 8.538, 5.081], [4.207, 0.2, 6.571], [3.55, 5.054, 9.032], [5.627, 2.119, 0.374], [0.418, 2.453, 3.292], [5.106, 7.886, 2.692], [8.291, 7.083, 2.725], [7.176, 4.608, 4.987], [9.966, 6.082, 9.6], [4.754, 8.512, 9.215], [2.641, 7.204, 0.26], [3.602, 5.485, 5.591]], "O": [[1.481, 10.151, 0.605], [2.349, 10.373, 6.107], [3.738, 9.174, 3.643], [5.506, 9.718, 1.838], [2.89, 5.254, 10.934], [6.765, 7.386, 1.405], [4.025, 10.193, 8.375], [10.891, 6.241, 7.81], [0.041, 2.489, 5.281], [7.972, 2.617, 4.629], [9.408, 2.394, 10.353], [4.841, 6.708, 4.4], [5.186, 3.753, 9.814], [5.251, 4.139, 4.948], [1.0, 4.175, 2.397], [9.769, 7.613, 4.065], [8.726, 9.221, 7.082], [6.24, 7.898, 7.837], [5.344, 6.417, 9.86], [9.086, 7.749, 10.375], [6.377, 1.636, 9.395], [1.168, 7.533, 1.522], [7.29, 5.423, 3.21], [3.891, 1.249, 0.181], [3.748, 2.026, 7.355], [8.161, 5.096, 10.254], [2.291, 1.906, 2.711], [8.563, 6.735, 8.189], [2.379, 5.416, 7.284], [0.972, 9.352, 8.862], [9.294, 4.866, 5.506], [1.02, 1.206, 8.251], [10.665, 3.581, 7.764], [6.486, 9.379, 9.888], [8.891, 1.266, 7.602], [6.11, 1.204, 6.688], [0.726, 7.102, 10.058], [6.811, 8.324, 3.948], [7.441, 0.849, 0.64], [3.709, 8.883, 10.873], [3.128, 7.129, 9.098], [9.564, 5.83, 1.769], [2.174, 3.54, 9.163], [9.258, 8.989, 1.868], [4.557, 3.588, 1.512], [9.042, 10.233, 9.87], [4.091, 0.822, 4.615], [4.862, 4.783, 7.413], [5.774, 9.907, 5.837], [2.083, 6.556, 4.574], [7.17, 6.368, 5.994], [1.163, 1.733, 11.0], [3.766, 7.729, 6.44], [0.676, 8.279, 6.349], [7.381, 3.718, 7.156], [4.1, 6.625, 1.613], [1.02, 9.233, 3.689], [2.651, 3.82, 5.008], [5.847, 1.622, 2.61], [7.977, 0.012, 3.528], [9.642, 2.763, 2.28], [9.963, 10.678, 5.333], [10.822, 4.477, 10.571], [0.039, 0.488, 2.831], [7.259, 3.417, 1.188]], "Y": [[7.901, 0.005, 6.023], [7.384, 9.623, 0.831], [2.457, 0.061, 9.925], [5.674, 10.681, 3.691], [4.153, 2.768, 3.659], [0.53, 6.22, 3.016], [2.468, 3.278, 0.774], [1.752, 3.114, 6.875], [5.786, 5.323, 0.71], [2.219, 10.7, 2.473], [0.302, 10.487, 7.073], [9.559, 6.996, 6.216], [6.775, 5.605, 8.382], [10.834, 8.958, 0.032]]}}, "run_times": ["melt and quench on the learned potential PET-MAD-S 1.6 (with VASP's single points, to correct its pressure), 6 runs (101 to 104 atoms): 4,313 to 11,421 s each on 4 vCPUs (AMD EPYC, Intel Xeon).", "r²SCAN+rVV10 relaxation in VASP, 6 runs (101 to 104 atoms): 445 to 922 s each on 16 vCPUs (AMD EPYC).", "r²SCAN response to a field in VASP, 4 runs (101 to 104 atoms): 2,056 to 3,438 s each on 16 vCPUs (AMD EPYC).", "r²SCAN+rVV10 force constants in VASP, 4 runs (101 to 104 atoms): 754 to 1,051 s each on 16 vCPUs (AMD EPYC).", "r²SCAN+rVV10 elastic constants in VASP, 6 runs (101 to 104 atoms): 792 to 2,114 s each on 16 vCPUs (AMD EPYC, Intel Xeon).", "HSE06 levels in VASP, 4 runs (101 to 104 atoms): 264 to 387 s each on 16 vCPUs (AMD EPYC).", "r²SCAN optical spectrum in VASP, 4 runs (101 to 104 atoms): 692 to 1,279 s each on 16 vCPUs (AMD EPYC)."]}